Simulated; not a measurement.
{"material": "amorphous SiO₂/largely crystalline HfO₂ with an oxide layer of 50% Ga and 50% Gd", "family": "dipole layers between amorphous silica and largely crystalline hafnia", "design": {"dopant": "Ga", "codopant": "Gd", "share": 50}, "added_cations_1e14_per_cm2": {"Ga": 3.63, "Gd": 3.63}, "method": "Learned potentials made this structure. NEP89 quenched the two films, and PET-MAD relaxed them, and then, with every mass set to 25 u, melted the middle of the stack at 5000 K, held it at 3200 K for 4.5 ps, cooled it to 1400 K in 9 ps and then to 100 K, and relaxed it. r²SCAN in VASP at 420 eV (PAW, Γ point, dipole correction) then relaxed it for up to 12 steps, towards 0.12 eV/Å. Atoms tagged 0 stayed where the potentials put them, and those tagged 2 moved as one body. A threshold shift is the vacuum step of a blank, which is the same stack with a layer of HfO₂, less this stack's. The learned potential is poor for open 4f shells, so it melted Y in place of Gd, and only the DFT relaxation tells the two apart. There Gd is trivalent, with its 4f electrons held in the core, so their levels are left out of the gap. Our DFT code has no PAW file of Eu, Gd or Yb with 4f in the core, so VASP calculated these cells. The undoped ones are our DFT code's.", "check_against_measurements": "This method missed its check: for six elements, differences between mean shifts were 0.32 V off, where 0.25 was allowed and predicting no change gives 0.44. That supports a large change's direction, and not its size. The other quantities are unchecked. No measured shift was compared for Ga. Measured with Gd alone, in other stacks: about −0.35 V from a cap of unknown dose, though +0.11 V without the gate's silicon overlayer (Caraveo-Frescas et al., Applied Physics Letters, 2012).", "limits": "There is no silicon channel, gate metal or fixed charge, and the layer was put at the interface by hand. The potentials have no explicit long-range electrostatics. PET-MAD's energies favour large dipoles more than r²SCAN's do, so it probably exaggerates differences between layers. The slab's free faces can set its gap. The melt's height is fixed by an assumed volume for each oxide, which the added thickness mostly repeats.", "note": "This is one small glass. Its step scatters from glass to glass by 0.6 to 1.2 V, depending on the layer, so only the mean of many is a prediction. A state's shares are of its weight inside VASP's PAW spheres, and another division would give other shares.", "zero_of_the_shifts": "The blank only adds HfO₂ to HfO₂, which should shift nothing, yet its vacuum step lies 0.26 ± 0.05 V from that of the stack with no layer, for an unknown cause. So the zero of these shifts is unsure by about that much, and those from the blank were mostly more negative than the measured ones. This layer's mean shift is negative from the blank and positive from the stack with no layer, so the calculation doesn't show which way it moves a threshold.", "threshold_shift_of_all_cells_V": {"mean": -0.247, "standard_error": 0.072, "cells": 127, "mean_from_the_stack_with_no_layer": 0.017}, "r2SCAN": {"vacuum_step_hafnia_less_silica_eV": -2.085, "slab_gap_eV": 4.188, "highest_filled_state_shares": {"O": 0.9, "Si": 0.01, "Hf": 0.01, "Ga": 0.0, "Gd": 0.09}, "lowest_empty_state_shares": {"O": 0.16, "Si": 0.0, "Hf": 0.79, "Ga": 0.02, "Gd": 0.02}, "threshold_shift_V": 0.244, "largest_force_left_eV_per_angstrom": 0.195, "dopants": {"Ga": {"effective_coordination_number": 4.0, "oxygen_bond_angstrom": 1.89, "share_of_its_oxygens_on_Si": 0.5, "share_of_its_oxygens_on_Hf": 0.5}, "Gd": {"effective_coordination_number": 4.44, "oxygen_bond_angstrom": 2.262, "share_of_its_oxygens_on_Si": 0.56, "share_of_its_oxygens_on_Hf": 0.5}}, "Si_O_Si_bridges": 41, "oxygens_on_one_Si": 14, "O_O_bonds": 0}, "structure_from_the_learned_potentials": {"cell_angstrom": [10.5, 10.5, 29.0], "elements": "O Si O Si O O Si Si O Si O Si O O O O Si O O O O Si Si O O O Si O O O O O Si O O O O Si O O O O Si O O Si Si Si O O O Si O O Si O O O O O O Si Si O O O O O Si Si Si Si O Hf O O Hf O O O Hf Hf O O O Hf O Hf O Hf O O Hf O O O O Hf O O O O O Hf Hf O O Hf Hf O O Hf Hf O Hf O O Hf O O O O O O O O Hf O Hf O Hf O O O O O O Hf O O O Hf Hf Hf O O Ga O O O O O O O Ga O Gd Ga Gd Gd Gd O Ga O", "tags": "00111000011111000101011110011001010101110110101111110011011000000000001111222222211212111121222212111111212122222222212111122221112212121111211111111111111111111111", "positions_angstrom": [[10.264, 2.8, 5.436], [2.263, 7.018, 6.98], [5.478, 5.258, 15.63], [0.095, 1.958, 10.986], [3.747, 7.322, 11.097], [3.798, 2.827, 8.225], [10.419, 5.594, 7.476], [8.931, 3.667, 5.945], [3.517, 6.931, 5.977], [7.283, 7.812, 13.399], [3.933, 0.895, 9.983], [4.274, 2.507, 9.724], [7.89, 4.18, 11.807], [6.23, 10.142, 10.763], [2.628, 7.058, 8.561], [5.298, 7.05, 7.801], [6.586, 6.3, 8.393], [7.388, 1.443, 12.282], [7.691, 7.498, 8.458], [8.871, 6.42, 10.579], [1.378, 5.684, 6.797], [2.256, 4.522, 14.548], [6.561, 0.029, 12.298], [9.379, 2.325, 9.934], [0.494, 0.369, 10.841], [4.754, 1.205, 6.284], [3.985, 2.627, 6.621], [5.901, 2.15, 9.67], [2.768, 6.104, 14.719], [5.816, 10.239, 8.255], [1.142, 0.468, 6.066], [7.525, 9.275, 12.726], [9.658, 3.0, 8.506], [0.221, 9.63, 14.603], [2.437, 2.69, 6.073], [2.269, 4.31, 12.914], [10.167, 6.987, 8.252], [7.551, 5.644, 11.164], [3.766, 3.632, 10.765], [5.246, 0.035, 13.205], [7.506, 3.908, 5.159], [1.403, 8.296, 10.535], [5.524, 0.523, 9.647], [3.308, 9.922, 7.376], [8.028, 2.791, 14.313], [5.055, 7.336, 6.214], [0.518, 9.526, 9.932], [9.057, 7.472, 9.335], [6.504, 5.639, 9.9], [10.191, 2.25, 12.48], [9.492, 8.935, 9.847], [2.282, 4.141, 11.267], [1.452, 8.335, 6.472], [1.031, 9.946, 8.473], [2.452, 7.079, 10.18], [1.341, 2.967, 10.687], [5.306, 8.948, 5.99], [1.898, 5.588, 10.642], [6.924, 6.621, 12.335], [5.923, 6.235, 5.348], [10.247, 4.506, 8.658], [1.723, 9.815, 7.051], [6.281, 4.722, 5.92], [6.855, 5.044, 7.409], [4.933, 3.802, 5.992], [8.547, 2.899, 7.328], [9.44, 5.187, 6.255], [0.447, 2.175, 7.921], [0.943, 2.064, 6.351], [4.836, 10.209, 6.949], [1.749, 9.452, 15.163], [7.314, 3.007, 12.841], [6.106, 8.35, 19.107], [7.522, 1.868, 16.218], [0.578, 6.41, 23.778], [0.573, 8.852, 23.84], [9.327, 2.464, 23.417], [2.324, 6.459, 21.819], [4.073, 6.409, 23.776], [2.325, 1.212, 21.835], [2.324, 7.705, 23.408], [5.615, 6.574, 19.774], [3.957, 2.363, 19.397], [9.324, 9.184, 22.026], [9.569, 9.335, 17.097], [5.827, 2.464, 23.417], [8.218, 0.903, 17.981], [5.806, 1.452, 19.556], [0.93, 7.483, 19.169], [2.374, 6.117, 19.665], [5.821, 6.463, 21.819], [7.587, 2.811, 19.95], [0.577, 5.047, 22.301], [2.325, 3.93, 22.02], [7.576, 8.852, 23.841], [0.575, 3.609, 23.836], [7.47, 0.052, 20.174], [9.324, 7.708, 23.41], [9.41, 5.203, 18.227], [3.745, 7.635, 19.626], [7.286, 8.132, 16.676], [5.944, 5.546, 18.104], [4.104, 5.131, 20.15], [9.575, 6.466, 19.714], [4.075, 10.299, 22.317], [8.428, 3.528, 16.884], [9.328, 6.46, 21.823], [0.53, 9.213, 18.386], [7.576, 10.3, 22.32], [5.826, 3.935, 22.022], [7.576, 1.167, 23.794], [2.325, 2.462, 23.418], [0.575, 10.299, 22.318], [9.329, 3.93, 22.018], [7.578, 5.046, 22.299], [0.578, 1.165, 23.794], [4.073, 8.85, 23.838], [9.078, 1.444, 19.772], [4.076, 1.164, 23.793], [6.106, 2.815, 17.93], [2.739, 5.709, 17.689], [5.871, 7.838, 14.296], [5.651, 0.087, 17.844], [5.826, 9.188, 22.03], [7.578, 3.609, 23.832], [5.826, 1.216, 21.835], [5.824, 7.706, 23.408], [0.091, 2.524, 19.064], [4.243, 9.294, 18.608], [0.334, 0.079, 19.953], [4.075, 5.046, 22.301], [2.324, 9.185, 22.027], [7.586, 5.66, 20.132], [9.326, 1.211, 21.837], [5.598, 1.984, 15.523], [7.573, 6.412, 23.772], [4.369, 10.451, 20.194], [0.098, 3.435, 17.047], [0.655, 5.205, 20.244], [2.55, 0.29, 15.568], [4.074, 3.607, 23.834], [7.503, 4.278, 18.484], [2.061, 1.617, 19.298], [7.659, 9.381, 18.236], [3.425, 3.593, 15.218], [0.92, 4.327, 15.42], [5.957, 6.981, 16.113], [10.11, 1.848, 16.098], [4.388, 8.008, 16.7], [8.566, 7.555, 14.326], [1.59, 8.417, 16.519], [5.785, 3.52, 13.039], [9.043, 8.348, 19.294], [2.072, 2.848, 17.709], [8.917, 8.961, 15.429], [2.362, 10.309, 18.387], [4.65, 10.436, 15.193], [5.214, 3.656, 14.71], [4.086, 3.827, 17.551], [3.996, 7.284, 13.162], [9.747, 1.126, 14.136], [2.872, 8.733, 14.211], [2.814, 7.003, 16.368], [7.979, 0.109, 15.228]]}, "structure_after_r2SCAN": {"cell_angstrom": [10.5, 10.5, 29.0], "elements": "O Si O Si O O Si Si O Si O Si O O O O Si O O O O Si Si O O O Si O O O O O Si O O O O Si O O O O Si O O Si Si Si O O O Si O O Si O O O O O O Si Si O O O O O Si Si Si Si O Hf O O Hf O O O Hf Hf O O O Hf O Hf O Hf O O Hf O O O O Hf O O O O O Hf Hf O O Hf Hf O O Hf Hf O Hf O O Hf O O O O O O O O Hf O Hf O Hf O O O O O O Hf O O O Hf Hf Hf O O Ga O O O O O O O Ga O Gd Ga Gd Gd Gd O Ga O", "tags": "00111000011111000101011110011001010101110110101111110011011000000000001111222222211212111121222212111111212122222222212111122221112212121111211111111111111111111111", "positions_angstrom": [[10.264, 2.8, 5.436], [2.263, 7.018, 6.98], [5.458, 5.418, 15.212], [0.129, 1.992, 10.976], [3.754, 7.276, 11.098], [3.798, 2.827, 8.225], [10.419, 5.594, 7.476], [8.931, 3.667, 5.945], [3.517, 6.931, 5.977], [7.313, 7.907, 13.338], [4.02, 0.925, 10.022], [4.321, 2.536, 9.711], [7.952, 4.283, 11.858], [6.415, 10.22, 10.686], [2.628, 7.058, 8.561], [5.298, 7.05, 7.801], [6.586, 6.3, 8.393], [7.582, 1.496, 12.244], [7.691, 7.498, 8.458], [8.88, 6.478, 10.595], [1.378, 5.684, 6.797], [2.218, 4.518, 14.459], [6.694, 0.112, 12.222], [9.391, 2.336, 9.942], [0.478, 0.384, 10.87], [4.754, 1.205, 6.284], [3.985, 2.627, 6.621], [5.955, 2.206, 9.617], [2.674, 6.099, 14.657], [5.816, 10.239, 8.255], [1.142, 0.468, 6.066], [7.662, 9.366, 12.686], [9.658, 3.0, 8.506], [0.252, 9.565, 14.484], [2.437, 2.69, 6.073], [2.3, 4.329, 12.834], [10.167, 6.987, 8.252], [7.558, 5.71, 11.165], [3.8, 3.683, 10.721], [5.361, 0.196, 13.08], [7.506, 3.908, 5.159], [1.424, 8.321, 10.535], [5.6, 0.571, 9.623], [3.308, 9.922, 7.376], [7.983, 2.818, 14.313], [5.055, 7.336, 6.214], [0.528, 9.546, 9.939], [9.062, 7.499, 9.323], [6.518, 5.639, 9.903], [10.267, 2.373, 12.471], [9.505, 8.955, 9.842], [2.297, 4.158, 11.19], [1.452, 8.335, 6.472], [1.031, 9.946, 8.473], [2.452, 7.088, 10.175], [1.393, 2.954, 10.618], [5.306, 8.948, 5.99], [1.865, 5.599, 10.593], [6.869, 6.723, 12.291], [5.923, 6.235, 5.348], [10.247, 4.506, 8.658], [1.723, 9.815, 7.051], [6.281, 4.722, 5.92], [6.855, 5.044, 7.409], [4.933, 3.802, 5.992], [8.547, 2.899, 7.328], [9.44, 5.187, 6.255], [0.447, 2.175, 7.921], [0.943, 2.064, 6.351], [4.836, 10.209, 6.949], [1.792, 9.413, 15.025], [7.366, 3.055, 12.803], [6.147, 8.342, 18.998], [7.491, 1.85, 16.144], [0.601, 6.439, 23.632], [0.596, 8.881, 23.693], [9.35, 2.493, 23.27], [2.347, 6.488, 21.673], [4.096, 6.438, 23.63], [2.348, 1.241, 21.689], [2.347, 7.734, 23.262], [5.642, 6.556, 19.612], [3.982, 2.328, 19.281], [9.347, 9.213, 21.88], [9.622, 9.38, 17.008], [5.85, 2.493, 23.271], [8.253, 0.896, 17.89], [5.849, 1.445, 19.445], [0.962, 7.48, 19.038], [2.402, 6.128, 19.532], [5.844, 6.492, 21.672], [7.652, 2.822, 19.84], [0.6, 5.076, 22.155], [2.348, 3.959, 21.873], [7.598, 8.881, 23.695], [0.598, 3.638, 23.689], [7.499, 0.063, 20.058], [9.348, 7.737, 23.263], [9.363, 5.284, 18.092], [3.783, 7.624, 19.468], [7.374, 8.103, 16.615], [6.006, 5.581, 17.886], [4.14, 5.145, 20.019], [9.612, 6.492, 19.579], [4.098, 10.328, 22.171], [8.514, 3.416, 16.872], [9.35, 6.489, 21.676], [0.586, 9.213, 18.263], [7.599, 10.329, 22.173], [5.849, 3.964, 21.876], [7.599, 1.196, 23.648], [2.348, 2.491, 23.271], [0.598, 10.328, 22.172], [9.352, 3.959, 21.871], [7.601, 5.075, 22.152], [0.601, 1.194, 23.648], [4.096, 8.879, 23.691], [9.118, 1.466, 19.638], [4.099, 1.193, 23.646], [6.157, 2.819, 17.86], [2.775, 5.677, 17.583], [5.921, 8.049, 14.249], [5.717, 0.088, 17.757], [5.849, 9.217, 21.883], [7.602, 3.638, 23.686], [5.848, 1.245, 21.689], [5.847, 7.735, 23.262], [0.134, 2.524, 18.947], [4.303, 9.29, 18.488], [0.389, 0.095, 19.835], [4.098, 5.075, 22.154], [2.347, 9.214, 21.88], [7.584, 5.65, 20.01], [9.349, 1.24, 21.69], [5.552, 2.042, 15.498], [7.596, 6.441, 23.626], [4.404, 10.441, 20.073], [0.13, 3.291, 16.882], [0.674, 5.228, 20.109], [2.6, 0.25, 15.423], [4.097, 3.636, 23.687], [7.555, 4.295, 18.375], [2.088, 1.566, 19.189], [7.699, 9.39, 18.145], [3.415, 3.619, 15.121], [0.888, 4.271, 15.316], [6.012, 6.994, 16.029], [10.164, 1.748, 15.904], [4.43, 8.008, 16.618], [8.582, 7.539, 14.243], [1.615, 8.415, 16.421], [5.802, 3.473, 12.9], [9.091, 8.375, 19.19], [2.094, 2.723, 17.561], [8.909, 8.917, 15.394], [2.416, 10.279, 18.281], [4.719, 10.326, 15.043], [5.189, 3.649, 14.56], [4.085, 3.722, 17.414], [4.114, 7.09, 13.155], [9.678, 1.005, 13.933], [2.956, 8.666, 14.12], [2.838, 7.002, 16.282], [7.891, 0.071, 15.22]]}, "run_times": ["melt and quench of 2 cells with the learned potential PET-MAD, 64 runs (164 atoms): 2,057 to 6,006 s each on 4 vCPUs (AMD EPYC, Intel Xeon).", "r²SCAN relaxation in VASP, 128 runs (164 atoms): 803 to 10,857 s each on 16 vCPUs (AMD EPYC, Intel Xeon).", "HSE06 single point in VASP, 4 runs (164 atoms): 1,574 to 2,315 s each on 16 vCPUs (AMD EPYC, Intel Xeon)."]}